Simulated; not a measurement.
{"formula": "La2Rh4Ga3", "space_group": "Cmce", "property": "orbital make-up of the electronic states", "method": {"name": "r²SCAN, with Löwdin's projections of the states", "program": "our DFT code", "known_error": "In our tests on 61 crystals, our DFT code and VASP agreed within 0.05 eV on a centre and 1 point on a share nine times in ten, but another choice of orbitals often changes a share by 10 to 60% of itself, and typically moves a centre by 0.1 eV, or by 0.3 for an early metal's d and 0.7 for a metal's p."}, "notes": ["Our DFT code projects the states on free atoms' orbitals, made orthogonal by Löwdin's method, and our own script averages over energy, so counts and shares are approximate.", "A shell's centre is the mean energy of the middle 80% of its filled states, over all its element's atoms, and its marks are the means around their 10% and 90% points. Its count includes its share of the bonds, so a formally empty shell has one too.", "Energies are from the Fermi level, and states are counted down to −12 eV, or −17 for La 5d, Ga 4s and Ga 4p. A shell may have gaps between its marks, so its centre is a mean and needn't be a level. Weight in a distant band can pull a mark far out, and the centre too.", "Densities of states are of both spins, and are converged to about 5%, except beside narrow peaks and in dips. Those at the Fermi level are averaged over about 0.1 eV, so beside a steep edge they take in its tail.", "The rest of the states lies in shells that aren't named, such as most elements' outer s, or in no orbital, as between the atoms. Most metals' empty p shells aren't projected on, so their neighbours' counts and shares take in part of that weight.", "The d shell of La is wide enough to take in part of the neighbours' states, so its weight in the filled states and at the Fermi level can be too high.", "The f shell of La is empty in the free atom, so its count is mixed in from other states, and its weight in the filled states and at the Fermi level depends much on the projection."], "values": {"filled_shells": {"La 5d": {"electrons_per_atom": 2.1, "centre_eV": -2.81, "lower_mark_eV": -6.4, "upper_mark_eV": -0.7}, "La 4f": {"electrons_per_atom": 0.2, "centre_eV": -1.91, "lower_mark_eV": -3.9, "upper_mark_eV": -0.5}, "Rh 4d": {"electrons_per_atom": 8.4, "centre_eV": -2.37, "lower_mark_eV": -4.0, "upper_mark_eV": -1.1}, "Ga 4s": {"electrons_per_atom": 1.1, "centre_eV": -6.88, "lower_mark_eV": -8.4, "upper_mark_eV": -3.0}, "Ga 4p": {"electrons_per_atom": 2.0, "centre_eV": -3.02, "lower_mark_eV": -6.5, "upper_mark_eV": -0.6}}, "states_at_the_fermi_level_per_eV_per_atom": 0.4, "mean_states_per_eV_per_atom_in_ranges_from_the_fermi_level": {"−1.5 to 0 eV": 0.74, "−0.3 to 0 eV": 0.46, "0 to 0.3 eV": 0.41, "0 to 1.5 eV": 0.48}, "shares_at_the_fermi_level_percent": {"Rh 4d": 35, "Ga 4p": 27, "La 5d": 21, "Ga 4s": 5, "La 4f": 3, "the rest": 10}, "states_at_the_fermi_level_per_eV_per_atom_of_its_element": {"La 5d": 0.37, "La 4f": 0.054, "Rh 4d": 0.32, "Ga 4s": 0.056, "Ga 4p": 0.32}}, "structure": {"cell": {"a": 5.709, "b": 15.808, "c": 7.244}, "sites": [["La", "8f", 0, 0.1084, 0.4209], ["Rh", "8e", 0.25, 0.4312, 0.25], ["Rh", "8f", 0, 0.1794, 0.0217], ["Ga", "4a", 0, 0, 0], ["Ga", "8e", 0.25, 0.2714, 0.25]], "relaxed_in": "r²SCAN", "starting_structure": "a calculated one from the Open Quantum Materials Database"}, "ground_state": {"method": "r²SCAN", "program": "our DFT code", "energy_above_hull_meV_per_atom": 16, "magnetic_order": "none"}, "notes_on_the_results": {"notes": ["Within 1.5 eV of the Fermi level the density of states, per eV and atom and averaged over about 0.1 eV, is highest (1.97) at the lower end of that range. Within 1.5 eV of the Fermi level it is lowest (0.38) at −0.50 eV."]}, "run_times": {"this_property": ["Our DFT code, r²SCAN single point with density of states (18 atoms, 245 k-points, 1,296-point k-mesh for the density of states): 1.9 min on 16 vCPUs (Intel Xeon)."]}}